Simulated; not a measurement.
{"formula": "RuRhZnGe", "space_group": "F-43m", "property": "relaxed structure and formation energy", "method": {"name": "r²SCAN", "program": "dft", "known_error": "On alloys and other crystals with few anions or none in our tests, it missed measured formation enthalpies by 0.05 eV per atom and volumes by 1.5% on average. Its competing phases and elements may have used any of our builds. Put on one zero, their energies agreed within 0.13 meV per atom in nine of ten, but about one magnetic run in fifty ended in another state."}, "notes": ["A learned potential took the relaxation's first steps, and DFT finished it. No distortion of lower symmetry was looked for, except any that an order of spins or orbitals brings, so the crystal may be unstable against one.", "The hull is built from a list of measured and predicted phases of these elements, in the same method. Most of those were relaxed by a learned potential and then loosely by DFT, which in a few left the potential's cell as it was.", "In our tests the cohesive energies of 22 transition metals missed by 0.4 eV per atom on average, and a compound carries its elements' errors in proportion.", "The states at the Fermi level are averaged over about 0.1 eV.", "The formation energy is relative to hcp Ru, fcc Rh, hcp Zn and diamond Ge.", "Our list of phases has no other structure of this formula, so none was compared."], "values": {"formation_energy_eV_per_atom": -0.384, "energy_above_hull_meV_per_atom": 16, "cohesive_energy_eV_per_atom": 4.66, "band_gap_eV": 0.0, "states_at_fermi_level_per_eV_per_atom": 0.28, "unenhanced_sommerfeld_coefficient_mJ_per_K2_per_mol_of_atoms": 0.67, "density_g_per_cm3": 10.66, "volume_Å3_per_atom": 13.32, "magnetic_order": "none", "dimensions_of_bonding": 3, "is_polar": false, "nearest_neighbours_Å": {"Rh–Zn": 2.59, "Ru–Ge": 2.59, "Ru–Zn": 2.59}, "neighbours": {"Ru": "4 Zn at 2.59 Å, 4 Ge at 2.59 Å and 6 Rh at 2.99 Å", "Rh": "4 Zn at 2.59 Å, 4 Ge at 2.59 Å and 6 Ru at 2.99 Å", "Zn": "4 Ru at 2.59 Å, 4 Rh at 2.59 Å and 6 Ge at 2.99 Å", "Ge": "4 Ru at 2.59 Å, 4 Rh at 2.59 Å and 6 Zn at 2.99 Å"}, "lowest_mixture_of_other_formulas": [{"formula": "Rh3Zn2Ge", "space_group": "P-3m1", "share_of_atoms": 0.409, "formation_energy_eV_per_atom": -0.575, "structure_is_by_analogy": true}, {"formula": "Ru2Ge3", "space_group": "Pbcn", "share_of_atoms": 0.303, "formation_energy_eV_per_atom": -0.326, "structure_is_from": "the Materials Project"}, {"formula": "Rh2Zn5", "space_group": "Pbam", "share_of_atoms": 0.159, "formation_energy_eV_per_atom": -0.411, "structure_is_by_analogy": true}, {"formula": "Ru", "share_of_atoms": 0.129}], "energy_above_that_mixture_meV_per_atom": 16}, "structure": {"cell": {"a": 5.974}, "sites": [["Ru", "4a", 0, 0, 0], ["Rh", "4b", 0.5, 0.5, 0.5], ["Zn", "4c", 0.25, 0.25, 0.25], ["Ge", "4d", 0.75, 0.75, 0.75]], "relaxed_in": "r²SCAN", "before_relaxation": {"source": "a calculated one from the Alexandria database", "space_group": "F-43m", "cell": {"a": 6.041}, "sites": [["Ru", "4a", 0, 0, 0], ["Rh", "4b", 0.5, 0.5, 0.5], ["Zn", "4c", 0.25, 0.25, 0.25], ["Ge", "4d", 0.75, 0.75, 0.75]]}}, "notes_on_the_results": {"notes": ["The relaxed crystal is itself among the listed phases, one from Alexandria.", "No lower state came from starting with parallel spins."]}, "run_times": {"relaxation_and_ground_state": ["The learned potential PET-MAD, first guess at the structure, which DFT may not use (4 atoms): 17 s on 4 vCPUs (Intel Xeon).", "r²SCAN single point, 4 runs (4 atoms): from 5 s (9×9×9 k-mesh, light settings) to 8 s (9×9×9 k-mesh, spin-polarised, light settings) on 4 vCPUs (AMD EPYC), summing to 26 s.", "r²SCAN relaxation, 2 runs (4 atoms, 4 steps): 9 s (9×9×9 k-mesh) and 14 s (16×16×16 k-mesh) on 4 vCPUs (AMD EPYC).", "r²SCAN single point with band energies (4 atoms, 9×9×9 k-mesh, bands at 145 k-points): 8 s on 4 vCPUs (AMD EPYC).", "Together these used 4.9 vCPU-minutes."]}}